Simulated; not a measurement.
{"title": "On amorphous AlOF, Si(CH₃)₄ hands one CH₃ to one Al atom, and leaves with one of the surface's halogen atoms", "sort": "barrier of a ligand exchange", "process": "A model of a step in thermal atomic layer etching. Materials and reagents are varied systematically, so this pair needn't be a known or workable etch.", "equation": "F* + Si(CH₃)₄ → CH₃* + SiF(CH₃)₃", "notation": "A star marks what is bound to the surface. Each gas is the one written molecule, though some would condense or form dimers, as those of Al and Ga do strongly.", "surface": "amorphous AlOF. The reacting atom is one of the top Al atoms, chosen for its bonds to F. It starts with 4 F and 2 O as neighbours, of which 1 F is terminal. Only paths that hand the ligand to that atom were searched. A deeper search found a form 0.21 eV lower in r²SCAN+rVV10, from which no path was sought.", "series": [{"series": "On fluorides and fluorinated surfaces, Si(CH₃)₄ hands one CH₃ to a metal atom, and leaves with one of the surface's halogen atoms", "what_changes": "the surface", "here": "amorphous AlOF"}, {"series": "On amorphous AlOF, a reagent hands one CH₃ to one Al atom, and leaves with one of the surface's halogen atoms", "what_changes": "the reagent", "here": "Si(CH₃)₄"}, {"series": "On amorphous AlOF, Si(CH₃)₃L hands one L to one Al atom, and leaves with one of the surface's halogen atoms", "what_changes": "the ligand L", "here": "CH₃"}, {"series": "On amorphous AlOF, SiL₄ hands one L to one Al atom, and leaves with one of the surface's halogen atoms", "what_changes": "the ligand L", "here": "CH₃"}], "method": {"slab": "The slab is the lowest of 16 melts that were quenched within about 25 ps by the learned potential PET-MAD with D3(BJ). Both its sides were relaxed in r²SCAN+rVV10 before its lowest atoms were held. For this record DFT relaxed all but the 50 held atoms of the slab's 108 (Al₃₆O₃₆F₃₆), in a periodic cell of 11.80 by 11.80 Å at 90° (1.39 nm²) that is 27.5 Å high.", "dft": "Plane-wave PAW DFT, with a cutoff of 570 eV (around which the plane waves fade out), the Γ point alone, Gaussian smearing of 0.02 eV and a dipole correction. Each gas is one molecule in a box, at the same cutoff. Structures were converged on r²SCAN+rVV10's own forces, to 0.03 eV/Å unless a doubt says otherwise, by our optimiser, in which a learned potential only chooses the next point. Each energy is then a single point with a search for lower electronic states, magnetic ones included. The values in HSE06-D3(BJ), rev-vdW-DF2, RPBE and ωB97M-V are such single points on r²SCAN+rVV10's structures, and not those methods' own minima or saddles. RPBE has no dispersion term, so can put a state that dispersion binds, as it does a large adsorbed molecule, far too high.", "search": "Paths were searched with the potential PET-MAD (PET-MAD-S 1.6, learned from r²SCAN without spin), with D3(BJ) added. From 60 choices of reacting atoms it relaxed 224 poses with the bonds half made, tried to climb from 33 of them to saddles, and drove the bonds from 20 other starts, and found 23 paths, repeats included. The choices were of these sorts: Si goes to a terminal F of the same Al atom; Si goes to a bridging F of the same Al atom; Si goes to a terminal F that isn't bonded to that Al atom; Si goes to a bridging F that isn't bonded to that Al atom. 3 of the lowest paths were then tried in DFT. The record gives one that runs downhill from the gas if there is one, and otherwise the lowest, preferring those without side reactions. Each saddle has a negative curvature in DFT, and was followed down on both sides. A lower path, or another reaction altogether, may exist. Any barrier between the gas and the path's start wasn't searched for in DFT. Where a path's products lie above its saddle, it was ranked mostly by their energy in the potential. The potential also searched for deeper bound states, from about 30 starts in which the ligand had already passed. By the potential, none was deep enough for its rise to the products to exceed the path's largest.", "zero_point_terms": "They are harmonic, from the vibrations of 16 atoms at and around the reacting bonds, with all the others held. None is given for a value whose free molecule isn't wholly among those atoms.", "warnings": "The optimiser's points go through the program's interface for dynamics, which can warn of a trajectory's energy whenever the search jumps to an unrelated structure. A real change of electronic state at a given structure shows against its single point, and is then listed as a doubt."}, "known_errors": ["This sort missed our check against the temperatures at which chlorosilanes begin to exchange Cl for F on fluoride powders, which tests only an order. Over 14 cases, the path's highest point over the free reagent in r²SCAN+rVV10 put 16 of 22 like pairs (73%) in the measured order, where the mark was 75% and chance gives 50%. No other reagent or sort of surface was tested. Si(CH₃)₄, which doesn't react, lay above SiCl₄ on 5 of the 5 fluorides that have both values, where the mark was 5 of 6. No single step's measured barrier was found.", "A search with twice the effort and another seed led DFT to a highest saddle or a product over 0.1 eV lower in 8 of 28 repeated cases (by up to 1.19 eV), and to another sort of outcome in 3. On bare oxides alone, it found a lower one in 4 of 7. A finer k-mesh changed 14 cases' energies by 0.003 eV on average (0.4% of their mean size), and by at most 0.01.", "Molecules and crystals passed our check of the changes between like cases, against measured or tabulated enthalpies, which include the vibrations that these energies lack. r²SCAN+rVV10's mean errors, with their shares of the enthalpies' mean size, were 0.17 eV (5%) for 19 sublimations of halides, 0.10 eV (9%) for 13 gaseous dimers and adducts, 0.31 eV (33%) for 9 gas reactions that each exchange two to four F for Cl (half of it from InF₃ alone) and 0.33 eV (35%) for 4 reactions that form gaseous acetylacetonates. In the first two groups its values mostly lie above the enthalpies. On r²SCAN+rVV10's structures the four shares were 4, 8, 50 and 52% in HSE06-D3(BJ); 11, 10, 39 and 46% in rev-vdW-DF2; 43, 42, 41 and 53% in RPBE; 4, 5, 35 and 24% in ωB97M-V.", "Energies are electronic ones, extrapolated to no smearing, with no zero-point, thermal or entropy terms and no spin–orbit coupling. They hold for this slab and coverage, and the slab's size wasn't varied for this case."], "doubts": ["An amorphous surface has many unlike sites, and this is one site of one small model."], "reacting_bonds": {"site_and_mechanism": "Si goes to a bridging F of the same Al atom", "bonds_to_form": ["C114–Al1", "Si109–F57"], "bonds_to_break": ["Si109–C114"], "bonds_free_to_break_or_stay": ["F57–Al1"]}, "outcome": "One saddle was found on the path.", "values": [{"quantity": "barrier", "definition": "The energy of the saddle less that of the adsorbed complex. The path itself starts 0.26 eV above the latter, and no barrier between those two was calculated.", "eV": {"r²SCAN+rVV10": 2.04, "HSE06-D3(BJ)": 2.11, "rev-vdW-DF2": 1.98, "RPBE": 2.3, "ωB97M-V": 1.98}, "agreement": "The slab's 4 methods with dispersion span 0.13 eV, or 6% of r²SCAN+rVV10's value.", "zero_point_term_to_add_eV": {"r²SCAN+rVV10": -0.02}}, {"quantity": "saddle's energy from the gas", "definition": "The energy of the saddle less that of the reactants apart. It's negative where the saddle lies below the gas's level.", "eV": {"r²SCAN+rVV10": 1.42, "HSE06-D3(BJ)": 1.42, "rev-vdW-DF2": 1.5, "RPBE": 2.64, "ωB97M-V": 1.36}, "agreement": "The slab's 4 methods with dispersion agree on the sign, and span 0.14 eV, or 10% of r²SCAN+rVV10's value. RPBE, without dispersion, has the same sign as r²SCAN+rVV10."}, {"quantity": "reverse barrier", "definition": "The energy of the saddle less that of the path's end.", "eV": {"r²SCAN+rVV10": 1.01, "HSE06-D3(BJ)": 1.01, "rev-vdW-DF2": 0.94, "RPBE": 0.75, "ωB97M-V": 1.05}, "agreement": "The slab's 4 methods with dispersion span 0.11 eV, or 11% of r²SCAN+rVV10's value.", "zero_point_term_to_add_eV": {"r²SCAN+rVV10": -0.01}}, {"quantity": "largest rise", "definition": "Each method's own largest rise from one state to a later one, between the reactants and the products, among the states that it calculated. In r²SCAN+rVV10 it's from the adsorbed complex to the saddle.", "eV": {"r²SCAN+rVV10": 2.04, "HSE06-D3(BJ)": 2.11, "rev-vdW-DF2": 1.98, "RPBE": 2.64, "ωB97M-V": 1.98}, "agreement": "The slab's 4 methods with dispersion span 0.13 eV, or 6% of r²SCAN+rVV10's value.", "zero_point_term_to_add_eV": {"r²SCAN+rVV10": -0.02}}, {"quantity": "adsorption energy", "definition": "The energy of the adsorbed complex less that of the reactants apart. It's negative where the gas binds, before it reacts. Only places near the reacting sites were searched.", "eV": {"r²SCAN+rVV10": -0.61, "HSE06-D3(BJ)": -0.7, "rev-vdW-DF2": -0.48, "RPBE": 0.34, "ωB97M-V": -0.62}, "agreement": "The slab's 4 methods with dispersion agree on the sign, and span 0.22 eV, or 36% of r²SCAN+rVV10's value. RPBE, without dispersion, has the opposite sign to r²SCAN+rVV10."}, {"quantity": "reaction energy", "definition": "The energy of the products apart less that of the reactants apart. It's negative where the step releases energy. The surface after was relaxed from this path's end, and may not be in its lowest form.", "eV": {"r²SCAN+rVV10": 0.63, "HSE06-D3(BJ)": 0.58, "rev-vdW-DF2": 0.6, "RPBE": 0.66, "ωB97M-V": 0.58}, "agreement": "The slab's 4 methods with dispersion agree on the sign, and span 0.05 eV, or 8% of r²SCAN+rVV10's value. RPBE, without dispersion, has the same sign as r²SCAN+rVV10."}, {"quantity": "reaction energy before anything leaves", "definition": "The energy of the path's end less that of the reactants apart.", "eV": {"r²SCAN+rVV10": 0.41, "HSE06-D3(BJ)": 0.41, "rev-vdW-DF2": 0.56, "RPBE": 1.88, "ωB97M-V": 0.31}, "agreement": "The slab's 4 methods with dispersion agree on the sign, and span 0.25 eV, or 61% of r²SCAN+rVV10's value. RPBE, without dispersion, has the same sign as r²SCAN+rVV10."}, {"quantity": "desorption energy of what leaves", "definition": "The energy of the products apart less that of the path's end. It includes the surface's relaxation afterwards, and no barrier to it was searched for.", "eV": {"r²SCAN+rVV10": 0.22, "HSE06-D3(BJ)": 0.17, "rev-vdW-DF2": 0.04, "RPBE": -1.22, "ωB97M-V": 0.27}, "agreement": "The slab's 4 methods with dispersion agree on the sign, and span 0.23 eV, or 105% of r²SCAN+rVV10's value. RPBE, without dispersion, has the opposite sign to r²SCAN+rVV10."}, {"quantity": "reaction energy once the surface has settled", "definition": "The same equation's energy, with the surface after in the lowest form that a separate search found for the ligand on that atom. It was relaxed by DFT, at a cutoff of 570 eV throughout, and no path to it was calculated. This record's doubts don't cover that form. It counts from the lower form of the starting surface, and not from the path's own. Any moves count from a rebuilt surface, 0.21 eV below the prepared one in r²SCAN+rVV10, in which the Al atom has 4 F and 2 O as neighbours. An O and an F have also traded sites about 5 Å from that atom, which gives 0.05 eV of that gain.", "eV": {"r²SCAN+rVV10": 0.44, "rev-vdW-DF2": 0.41, "RPBE": 0.56, "HSE06-D3(BJ)": 0.4, "ωB97M-V": 0.38}, "agreement": "The slab's 4 methods with dispersion agree on the sign, and span 0.06 eV, or 14% of r²SCAN+rVV10's value. RPBE, without dispersion, has the same sign as r²SCAN+rVV10."}], "notes": ["Once the gas had left, the ligand moved to another atom, from Al1 to Al3.", "No rate is given, since the barrier or the vibrations that were calculated don't support one."], "states": {"about": "All of these are r²SCAN+rVV10's, unless a key names another method. An atom's number is its place in the cell, and a bonded neighbour is any atom within about 1.3 times the sum of the covalent radii, which at a saddle can be a mere contact. Energies count from the surface before the step, with any arriving gas far away. An imaginary wavenumber is from DFT's curvature along a direction that the optimiser's model gave, so its size is a lower limit. Stiff vibrations are the harmonic ones above 1300 cm⁻¹, of the atoms around the reacting bonds alone. A slab's gap and edges are those of the whole thin slab at its k-points, surface states and underside included, so they aren't the material's own. Where a molecule has no bound empty level, its LUMO is a state of its box. The dipole is the whole cell's, and is positive where its positive end is on top.", "in_order": [{"state": "the surface before the step", "is": "a minimum", "lengths_Å": {"F57–Al1": 2.08}, "bonded_neighbours_Å": {"Al1": "F51 1.69, F59 1.93, F38 1.98, F57 2.08, O92 1.82, O83 1.91", "F57": "Al3 1.75, Al1 2.08"}, "bader_charges_e": {"Al1": 2.63, "F57": -0.89}, "gap_eV": {"r²SCAN+rVV10": 4.65, "HSE06-D3(BJ)": 5.74}, "band_edges_from_the_vacuum_eV": {"r²SCAN+rVV10": {"highest_filled": -7.95, "lowest_empty": -3.31}, "HSE06-D3(BJ)": {"highest_filled": -8.81, "lowest_empty": -3.07}}, "dipole_e_Å": -0.02}, {"state": "the arriving gas", "is": "a molecule of SiC₄H₁₂", "lengths_Å": {"Si109–C114": 1.87}, "stiff_vibrations_per_cm": [1454, 1455, 3019, 3096, 3097], "bonded_neighbours_Å": {"Si109": "C118 1.87, C122 1.87, C110 1.87, C114 1.87", "C114": "H116 1.09, H115 1.09, H117 1.09, Si109 1.87"}, "bader_charges_e": {"Si109": 2.94, "C114": -0.72}, "homo_lumo_gap_eV": {"r²SCAN+rVV10": 7.08, "HSE06-D3(BJ)": 7.36}}, {"state": "the adsorbed complex", "is": "a minimum off the path, the lowest that was found with the gas whole, which may lie at another site", "energy_eV": -0.61, "lengths_Å": {"Si109–C114": 1.87, "C110–Al17": 2.59, "H113–Al17": 2.17}, "stiff_vibrations_per_cm": [1448, 1452, 3026, 3099, 3107], "bonded_neighbours_Å": {"Al17": "O104 1.80, O81 1.81, O86 1.84, O91 1.85", "Si109": "C118 1.86, C114 1.87, C122 1.87, C110 1.91", "C110": "H112 1.09, H111 1.10, H113 1.10, Si109 1.91", "H113": "C110 1.10", "C114": "H116 1.09, H117 1.09, H115 1.09, Si109 1.87"}, "bader_charges_e": {"Al17": 2.58, "Si109": 2.94, "C110": -0.72, "H113": -0.09, "C114": -0.74, "sum over the atoms from the gas": 0.04}, "gap_eV": {"r²SCAN+rVV10": 4.7, "HSE06-D3(BJ)": 5.81}, "dipole_e_Å": 0.41}, {"state": "the path's start", "is": "a minimum", "energy_eV": -0.35, "lengths_Å": {"C114–Al1": 4.24, "Si109–F57": 3.7, "Si109–C114": 1.87, "F57–Al1": 2.11}}, {"state": "the saddle", "is": "a saddle", "energy_eV": 1.42, "lengths_Å": {"C114–Al1": 2.01, "Si109–F57": 2.0, "Si109–C114": 2.6, "F57–Al1": 3.21}, "angles_deg": {"Si109–C114–Al1": 133, "F57–Al1–C114": 53, "C114–Si109–F57": 66, "Al1–F57–Si109": 107}, "imaginary_wavenumber_per_cm": 127, "stiff_vibrations_per_cm": [1461, 1486, 2945, 3043, 3102], "bonded_neighbours_Å": {"Al1": "F51 1.86, F38 2.07, F59 2.07, O83 1.89, O92 1.91, C114 2.01", "F57": "Al3 1.77, Si109 2.00", "Si109": "C118 1.85, C122 1.85, C110 1.87, F57 2.00", "C114": "H116 1.09, H117 1.10, H115 1.10, Al1 2.01"}, "bader_charges_e": {"Al1": 2.57, "F57": -0.91, "Si109": 2.9, "C114": -0.59}, "gap_eV": {"r²SCAN+rVV10": 4.61, "HSE06-D3(BJ)": 5.5}, "dipole_e_Å": 0.79, "other_bonds_since_the_reactants": "Al30–F51 formed"}, {"state": "the path's end", "is": "a minimum", "energy_eV": 0.41, "lengths_Å": {"C114–Al1": 1.98, "Si109–F57": 1.73, "Si109–C114": 3.54, "F57–Al1": 3.38}, "stiff_vibrations_per_cm": [1460, 1474, 2996, 3061, 3104], "bonded_neighbours_Å": {"Al1": "F51 1.87, F38 2.06, F59 2.12, O83 1.91, O92 1.93, C114 1.98", "F57": "Si109 1.73, Al3 1.88", "Si109": "F57 1.73, C118 1.84, C122 1.84, C110 1.85", "C114": "H115 1.09, H116 1.09, H117 1.10, Al1 1.98"}, "bader_charges_e": {"Al1": 2.57, "F57": -0.93, "Si109": 3.02, "C114": -0.64}, "gap_eV": {"r²SCAN+rVV10": 4.29, "HSE06-D3(BJ)": 5.21}, "dipole_e_Å": 0.72, "other_bonds_since_the_reactants": "Al30–F51 formed"}, {"state": "the surface after the step", "is": "a minimum", "lengths_Å": {"C114–Al1": 2.87}, "stiff_vibrations_per_cm": [1429, 1470, 2978, 3038, 3078], "bonded_neighbours_Å": {"Al1": "F51 1.69, F59 1.94, F38 1.96, O92 1.80, O83 1.83", "C114": "H117 1.09, H115 1.09, H116 1.10, Al3 1.97"}, "bader_charges_e": {"Al1": 2.62, "C114": -0.73}, "gap_eV": {"r²SCAN+rVV10": 4.69, "HSE06-D3(BJ)": 5.77}, "band_edges_from_the_vacuum_eV": {"r²SCAN+rVV10": {"highest_filled": -7.86, "lowest_empty": -3.18}, "HSE06-D3(BJ)": {"highest_filled": -8.7, "lowest_empty": -2.93}}, "dipole_e_Å": 0.05, "other_bonds_since_the_reactants": "Al3–C114 formed"}, {"state": "the leaving gas", "is": "a molecule of SiC₃H₉F", "lengths_Å": {"Si109–F57": 1.61}, "bonded_neighbours_Å": {"F57": "Si109 1.61", "Si109": "F57 1.61, C110 1.86, C122 1.86, C118 1.86"}, "bader_charges_e": {"F57": -0.88, "Si109": 3.06}, "homo_lumo_gap_eV": {"r²SCAN+rVV10": 7.31, "HSE06-D3(BJ)": 7.63}}]}, "structures": {"about": "Positions in Å of the reacting groups and the atoms that hold them, with the vacuum along +z. The minima and saddles are r²SCAN+rVV10's. The slab is periodic in its plane, so two bonded atoms may be printed a cell apart.", "the path's start": "Al1 8.34 4.41 13.26; Al3 8.19 7.26 13.66; F38 10.26 4.69 13.18; F51 8.59 2.91 14.00; F57 8.67 5.93 14.68; F59 6.56 4.74 13.95; O83 7.48 3.70 11.72; O92 8.25 5.95 12.30; Si109 10.88 5.12 17.54; C110 12.11 4.53 18.82; H111 12.61 3.62 18.49; H112 12.88 5.29 19.00; H113 11.62 4.32 19.77; C114 9.59 3.80 17.26; H115 10.02 2.88 16.85; H116 9.10 3.53 18.20; H117 8.80 4.13 16.58; C118 11.82 5.45 15.94; H119 12.69 6.08 16.12; H120 12.16 4.51 15.49; H121 11.18 5.97 15.22; C122 10.07 6.71 18.09; H123 9.53 6.59 19.03; H124 10.80 7.51 18.23; H125 9.34 7.06 17.34", "the saddle": "Al1 8.29 4.22 13.33; Al3 8.25 7.36 13.66; F38 10.32 4.58 13.18; F51 8.55 2.39 13.57; F57 9.43 6.81 14.85; F59 6.34 4.67 13.87; O83 7.46 3.71 11.71; O92 8.29 5.93 12.48; Si109 9.79 6.25 16.73; C110 9.62 4.95 18.06; H111 10.14 4.02 17.82; H112 10.07 5.37 18.97; H113 8.58 4.71 18.29; C114 8.55 4.46 15.31; H115 9.64 4.57 15.43; H116 8.26 3.58 15.89; H117 7.96 5.29 15.71; C118 11.59 6.44 16.35; H119 12.17 6.39 17.28; H120 11.94 5.61 15.73; H121 11.83 7.36 15.84; C122 8.81 7.71 17.32; H123 7.74 7.50 17.25; H124 9.04 7.87 18.37; H125 9.00 8.62 16.75", "the path's end": "Al1 8.31 4.23 13.36; Al3 8.25 7.35 13.63; F38 10.33 4.58 13.21; F51 8.55 2.39 13.62; F57 9.74 6.97 14.71; F59 6.28 4.63 13.82; O83 7.49 3.72 11.71; O92 8.31 5.94 12.47; Si109 10.49 7.30 16.24; C110 11.73 5.94 16.40; H111 12.02 5.57 15.41; H112 12.64 6.32 16.87; H113 11.35 5.09 16.97; C114 8.40 4.59 15.30; H115 9.41 4.55 15.72; H116 7.83 3.79 15.78; H117 7.93 5.51 15.66; C118 11.24 8.97 16.09; H119 11.66 9.23 17.06; H120 12.07 9.01 15.39; H121 10.50 9.75 15.86; C122 9.12 7.27 17.49; H123 8.72 6.27 17.66; H124 9.52 7.65 18.44; H125 8.31 7.94 17.20"}, "run_times": ["search for a molecule's low forms with the learned potential OrbMol-v2, 2 runs (14 to 17 atoms): 22 to 34 s each on 8 vCPUs (AMD EPYC).", "search for the step's paths with the learned potential PET-MAD and D3(BJ) (125 atoms): 3,665 s on 16 vCPUs (AMD EPYC).", "r²SCAN+rVV10 relaxation, with the learned potential PET-MAD choosing the steps, 17 runs (108 to 125 atoms): 36 to 246 s each on 16 vCPUs (AMD EPYC, AMD EPYC 9755, Intel Xeon, Intel Xeon 6975P-C).", "r²SCAN+rVV10 single point, with a search for lower electronic states, 20 runs (108 to 125 atoms): 49 to 314 s each on 16 vCPUs (AMD EPYC, AMD EPYC 9755, Intel Xeon).", "r²SCAN+rVV10 relaxation of a molecule in the DFT code, with the learned potential PET-MAD choosing the steps, 3 runs (14 to 17 atoms): 24 to 53 s each on 8 vCPUs (AMD EPYC, Intel Xeon).", "r²SCAN+rVV10 single point of a molecule in the DFT code, with a search for lower electronic states, 5 runs (14 to 17 atoms): 28 to 65 s each on 8 vCPUs (AMD EPYC).", "r²SCAN+rVV10 search for saddles and their ends in the DFT code, with the learned potential PET-MAD choosing the steps (125 atoms): 786 s on 16 vCPUs (AMD EPYC).", "rev-vdW-DF2 single point of a molecule in the DFT code, with a search for lower electronic states, 4 runs (14 to 17 atoms): 20 to 41 s each on 8 vCPUs (AMD EPYC).", "RPBE single point of a molecule in the DFT code, with a search for lower electronic states, 4 runs (14 to 17 atoms): 11 to 24 s each on 8 vCPUs (AMD EPYC).", "HSE06-D3(BJ) single point of a molecule in the DFT code, with a search for lower electronic states, 3 runs (14 to 17 atoms): 30 to 65 s each on 8 vCPUs (AMD EPYC, Intel Xeon).", "ωB97M-V single point of a molecule in the DFT code, with a search for lower electronic states, 2 runs (14 to 17 atoms): 81 to 133 s each on 8 vCPUs (AMD EPYC, Intel Xeon).", "rev-vdW-DF2 single point, with a search for lower electronic states, 3 runs (108 to 111 atoms): 51 to 76 s each on 16 vCPUs (AMD EPYC, AMD EPYC 9755).", "RPBE single point, with a search for lower electronic states, 3 runs (108 to 111 atoms): 22 to 54 s each on 16 vCPUs (AMD EPYC, AMD EPYC 9755).", "HSE06-D3(BJ) single point, with a search for lower electronic states (108 atoms): 13 s on one H200.", "ωB97M-V single point, with a search for lower electronic states (108 atoms): 27 s on one H200.", "rev-vdW-DF2 single points on 4 structures in the DFT code, with a search for lower electronic states (125 atoms): 165 s on 16 vCPUs (AMD EPYC).", "RPBE single points on 4 structures in the DFT code, with a search for lower electronic states (125 atoms): 114 s on 16 vCPUs (AMD EPYC).", "HSE06-D3(BJ) single points on 4 structures in the DFT code, with a search for lower electronic states (125 atoms): 49 s on one H200.", "ωB97M-V single points on 4 structures in the DFT code, with a search for lower electronic states (125 atoms): 108 s on one H200.", "r²SCAN+rVV10 force constants by finite differences in the DFT code, 5 runs (108 to 125 atoms): 322 to 936 s each on 16 vCPUs (AMD EPYC).", "r²SCAN+rVV10 force constants by finite differences in the DFT code, 2 runs (14 to 17 atoms): 264 to 387 s each on 8 vCPUs (Intel Xeon).", "search for bound states with the learned potential PET-MAD and D3(BJ) (125 atoms): 436 s on 16 vCPUs (AMD EPYC).", "search for low forms with the learned potential PET-MAD and D3(BJ), 5 runs (104 to 111 atoms): 877 to 4,035 s each on 16 vCPUs (AMD EPYC, Intel Xeon).", "search for low forms with the learned potential PET-MAD and D3(BJ) (108 atoms): 3,454 s on 32 vCPUs (AMD EPYC).", "HSE06-D3(BJ) single point, with a search for lower electronic states, 2 runs (108 to 111 atoms): 13 to 14 s each on one H100.", "ωB97M-V single point, with a search for lower electronic states, 2 runs (108 to 111 atoms): 31 to 32 s each on one H100.", "r²SCAN+rVV10 relaxation of a molecule in the DFT code, with the learned potential OrbMol-v2 choosing the steps, 2 runs (14 to 17 atoms): 19 to 21 s each on 16 vCPUs (AMD EPYC).", "HSE06-D3(BJ) single point of a molecule in the DFT code, with a search for lower electronic states (17 atoms): 10 s on one H200.", "ωB97M-V single point of a molecule in the DFT code, with a search for lower electronic states, 2 runs (14 to 17 atoms): 18 s each on one H200.", "a run of the DFT code that needed more memory (14 atoms): 55 s on 8 vCPUs (AMD EPYC)."]}